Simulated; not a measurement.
{"formula": "Y3Mn2Sb3O14", "space_group": "R-3m", "property": "phonon spectrum", "method": {"name": "harmonic phonons by finite displacements in r²SCAN+U", "program": "Our DFT code for the forces and phonopy 4.13 for the interpolation, with our own scripts for the force constants and sums", "known_error": "In our tests of r²SCAN, 11 of 136 crystals with a measured structure had an imaginary mode, and in 7 crystals whose lowest mode was at 20i to 73i cm⁻¹, VASP's lay within 9 cm⁻¹ of it."}, "notes": ["The force constants are from frozen waves at 4 distinct wavevectors, on a superlattice that is at least 14 Å across.", "The LO–TO splitting is from Born charges and ε∞ found by perturbation theory in our DFT code with PBEsol+U, on the crystal as relaxed in PBEsol+U, with a U of 3.9 eV on Mn, so the longitudinal modes and the highest frequency are less sure than the rest.", "The zone's boundary is listed only where a wave doubles the cell.", "The forces are those of its calculated ferrimagnetic order at 0 K.", "The dispersion's lines are in the reciprocal axes of the conventional cell, and run from Γ up to the wave that doubles the primitive cell. A point with * is interpolated, which is least sure for the lowest branches, and can make a real mode imaginary. At ζ = 0 the longitudinal modes have their shift for that direction.", "A negative frequency is an imaginary one.", "Wavevectors q are in the reciprocal axes of the conventional cell.", "The values leave out spin–orbit coupling.", "The remaining notes are on the crystal's structure and ground state.", "In our tests on oxides of divalent Mn or Ni, the gap in r²SCAN with a U was mostly too narrow, by up to 1.8 eV.", "r²SCAN+U can choose the wrong magnetic order, or give one to a crystal that really has none."], "caution": "Some of these results are doubtful; see the notes after them.", "structure": {"cell": {"a": 7.39, "c": 17.309}, "sites": [["Y", "9d", 0.5, 0, 0.5], ["Mn", "3a", 0, 0, 0], ["Mn", "3b", 0, 0, 0.5], ["Sb", "9e", 0.5, 0, 0], ["O", "6c", 0, 0, 0.1185], ["O", "18h", 0.1343, 0.8657, 0.6863], ["O", "18h", 0.1521, 0.8479, 0.4449]], "relaxed_in": "r²SCAN+U (U = 1.7 eV on Mn)", "starting_structure": "a calculated one from the Materials Project"}, "values": {"has_imaginary_modes": true, "most_imaginary_frequency_cm-1": -24, "most_imaginary_at": "Γ", "highest_frequency_cm-1": 821, "optical_frequencies_at_gamma_cm-1": [-24, -24, 105, 117, 118, 118, 123, 123, 154, 154, 164, 172, 172, 180, 186, 186, 186, 198, 198, 233, 233, 237, 265, 298, 303, 303, 306, 306, 316, 317, 317, 318, 326, 341, 341, 350, 350, 384, 386, 386, 397, 397, 401, 438, 448, 448, 480, 487, 495, 495, 517, 598, 598, 637, 647, 673, 673, 720, 727, 727, 767, 804, 804], "frequencies_at_zone_boundary_cm-1": {"q = (1/2, 0, 1/2)": [-18, 58, 92, 94, 96, 98, 123, 124, 139, 141, 145, 153, 159, 165, 169, 170, 175, 177, 192, 201, 204, 207, 214, 215, 243, 254, 266, 267, 275, 307, 309, 312, 322, 332, 335, 343, 344, 365, 371, 378, 384, 387, 394, 397, 403, 408, 423, 442, 462, 476, 499, 515, 516, 534, 593, 610, 648, 652, 691, 694, 705, 711, 748, 774, 813, 814], "q = (0, 1/2, 1)": [35, 52, 81, 97, 103, 107, 120, 127, 137, 144, 151, 156, 159, 164, 171, 171, 177, 181, 184, 203, 204, 222, 226, 240, 244, 246, 254, 254, 255, 297, 298, 316, 317, 329, 341, 344, 353, 362, 363, 369, 374, 387, 389, 390, 413, 415, 421, 444, 457, 470, 498, 507, 532, 533, 596, 631, 631, 641, 690, 694, 703, 731, 748, 771, 808, 818], "q = (0, 0, 3/2)": [49, 49, 100, 100, 101, 101, 114, 114, 114, 132, 146, 146, 151, 159, 175, 175, 182, 182, 193, 193, 199, 203, 222, 231, 231, 270, 273, 273, 283, 309, 314, 314, 316, 320, 320, 335, 339, 339, 375, 375, 381, 381, 397, 397, 415, 423, 423, 433, 451, 465, 505, 512, 512, 538, 636, 636, 637, 647, 647, 689, 722, 722, 763, 767, 807, 807]}, "dispersion_cm-1": {"(ζ, 0, 0)": {"ζ = 0": [-24, 0, 0, 0, 32, 105, 117, 118, 118, 123, 130, 154, 158, 164, 172, 172, 180, 186, 186, 186, 198, 201, 233, 237, 241, 265, 298, 303, 303, 306, 311, 316, 317, 318, 326, 341, 341, 350, 350, 381, 384, 386, 397, 397, 401, 428, 438, 448, 480, 487, 495, 495, 515, 517, 598, 598, 637, 647, 673, 691, 720, 727, 767, 769, 804, 804], "ζ = 3/4*": [29, 55, 88, 89, 106, 110, 123, 129, 133, 135, 143, 143, 153, 155, 156, 165, 182, 184, 194, 194, 205, 214, 217, 231, 238, 261, 265, 276, 286, 297, 300, 315, 317, 322, 340, 343, 346, 357, 364, 365, 379, 387, 390, 398, 400, 423, 427, 444, 455, 469, 502, 505, 523, 532, 607, 625, 642, 649, 671, 675, 720, 744, 756, 757, 809, 811], "ζ = 3/2": [35, 52, 81, 97, 103, 107, 120, 127, 137, 144, 151, 156, 159, 164, 171, 171, 177, 181, 184, 203, 204, 222, 226, 240, 244, 246, 254, 254, 255, 297, 298, 316, 317, 329, 341, 344, 353, 362, 363, 369, 374, 387, 389, 390, 413, 415, 421, 444, 457, 470, 498, 507, 532, 533, 596, 631, 631, 641, 690, 694, 703, 731, 748, 771, 808, 818]}, "(ζ, ζ, 0)": {"ζ = 0": [-24, 0, 0, 0, 32, 105, 117, 118, 118, 123, 130, 154, 158, 164, 172, 172, 180, 186, 186, 186, 198, 201, 233, 237, 241, 265, 298, 303, 303, 306, 311, 316, 317, 318, 326, 341, 341, 350, 350, 381, 384, 386, 397, 397, 401, 428, 438, 448, 480, 487, 495, 495, 515, 517, 598, 598, 637, 647, 673, 691, 720, 727, 767, 769, 804, 804], "ζ = 1/3*": [27, 56, 91, 105, 110, 118, 119, 123, 130, 133, 142, 152, 153, 161, 173, 174, 176, 188, 192, 196, 209, 211, 228, 229, 233, 243, 255, 267, 283, 284, 293, 308, 330, 340, 342, 345, 349, 356, 364, 378, 381, 386, 390, 392, 411, 412, 417, 443, 460, 473, 498, 510, 525, 535, 594, 613, 637, 666, 676, 711, 712, 713, 723, 794, 797, 821], "ζ = 1/2": [35, 52, 81, 97, 103, 107, 120, 127, 137, 144, 151, 156, 159, 164, 171, 171, 177, 181, 184, 203, 204, 222, 226, 240, 244, 246, 254, 254, 255, 297, 298, 316, 317, 329, 341, 344, 353, 362, 363, 369, 374, 387, 389, 390, 413, 415, 421, 444, 457, 470, 498, 507, 532, 533, 596, 631, 631, 641, 690, 694, 703, 731, 748, 771, 808, 818]}, "(0, 0, ζ)": {"ζ = 0": [-24, -24, 0, 0, 0, 105, 118, 118, 123, 123, 125, 154, 154, 164, 172, 172, 184, 186, 186, 198, 198, 233, 233, 237, 241, 273, 298, 303, 303, 306, 306, 316, 317, 317, 321, 326, 341, 341, 350, 350, 384, 386, 386, 397, 397, 436, 448, 448, 470, 487, 494, 495, 495, 517, 598, 598, 637, 673, 673, 720, 726, 727, 727, 767, 804, 804], "ζ = 3/4*": [29, 29, 58, 58, 96, 108, 115, 115, 122, 122, 130, 151, 151, 159, 173, 173, 187, 187, 193, 197, 197, 223, 231, 231, 233, 276, 280, 280, 289, 312, 312, 312, 317, 323, 323, 331, 345, 345, 357, 357, 385, 385, 393, 395, 395, 435, 435, 443, 464, 466, 503, 506, 506, 528, 611, 611, 637, 665, 665, 698, 724, 724, 751, 767, 805, 805], "ζ = 3/2": [49, 49, 100, 100, 101, 101, 114, 114, 114, 132, 146, 146, 151, 159, 175, 175, 182, 182, 193, 193, 199, 203, 222, 231, 231, 270, 273, 273, 283, 309, 314, 314, 316, 320, 320, 335, 339, 339, 375, 375, 381, 381, 397, 397, 415, 423, 423, 433, 451, 465, 505, 512, 512, 538, 636, 636, 637, 647, 647, 689, 722, 722, 763, 767, 807, 807]}}, "density_of_states": {"bin_width_cm-1": 50, "percent_of_modes": [2, 3, 12, 12, 8, 7, 10, 11, 6, 4, 5, 1, 4, 4, 4, 2, 3], "percent_imaginary": 0.3}, "mean_frequency_cm-1": null, "zero_point_energy_meV_per_atom": null, "vibrational_entropy_J_per_K_mol_atoms": null, "isochoric_heat_capacity_J_per_K_mol_atoms": null}, "ground_state": {"method": "r²SCAN+U", "program": "our DFT code", "energy_above_hull_meV_per_atom": 0, "magnetic_order": "ferrimagnetic", "kind_of_order_is_decided_in_this_method": false}, "notes_on_the_results": {"notes": ["There are imaginary modes at 2 of the 4 wavevectors that were calculated. The lowest calculated mode is 24i cm⁻¹ at Γ. It has 74% of its kinetic energy on Mn and 15% on Y, and moves the atoms mostly perpendicular to c. Mn moves furthest. So the crystal would probably distort at 0 K, unless zero-point motion prevents it. Heat can make such a structure stable, which harmonic phonons can't show.", "The optical frequencies at Γ are without the shift of the longitudinal modes, which takes none above the highest.", "The sums over the modes don't count as values, since they need every mode to be real. With every imaginary mode, which is 0.3% of all, taken as a real one of the same size, the sums over the zone give a mean frequency of 352 cm⁻¹, a zero-point energy of 65.4 meV per atom, and at 298 K an entropy of 20.4 and a heat capacity of 19.2 J/(K·mol of atoms). The lowest gap in the spectrum runs from 487 to 494 cm⁻¹.", "The remaining notes are on the crystal's structure and ground state.", "The magnetic order is undecided, since the lowest states are too close to rank with confidence."]}, "run_times": {"this_property": ["Our DFT code, r²SCAN+U single point, 71 runs (spin-polarised): from 17 s (22 atoms, 128 k-points) to 1.9 min (44 atoms, 64 k-points) on 16 vCPUs, summing to 79 min.", "Our DFT code, PBEsol+U single point, 2 runs (22 atoms, spin-polarised): 14 s (50 k-points) and 28 s (175 k-points) on 4 vCPUs (AMD EPYC).", "Our DFT code, PBEsol+U relaxation (22 atoms, 50 k-points, spin-polarised, 6 steps): 11 s on 16 vCPUs (AMD EPYC).", "Our DFT code, PBEsol+U single point with band energies, 2 runs (22 atoms, 175 k-points, spin-polarised): 12 s (bands at 4 k-points) and 15 s (bands at 33 k-points) on 16 vCPUs (AMD EPYC).", "Our DFT code, PBEsol+U DFPT permittivity and Born charges with their ground state (22 atoms, 108 k-points, further k-points of its own for the field's response, spin-polarised): 80 s on 16 vCPUs (AMD EPYC).", "phonopy, phonon spectrum and thermal properties from given force constants (22 atoms): 4 s on 4 vCPUs (AMD EPYC).", "phonopy, phonon density of states from given force constants (22 atoms): 3 s on 4 vCPUs (AMD EPYC).", "phonopy, phonon dispersion from given force constants (22 atoms): 2 s on 4 vCPUs (AMD EPYC).", "Together these used 22 vCPU-hours."]}}